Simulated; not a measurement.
{"formula": "Bi6TiV2O16", "space_group": "C2", "property": "electronic permittivity and Born charges", "method": {"name": "HSE06 perturbation theory, with the ions held, on the structure from r²SCAN", "program": "dft", "known_error": "In our tests of HSE06 on 19 crystals without moments, the electronic permittivity was typically 2% from the measured one, and at worst 35% too low."}, "notes": ["The indices and the reflectance, at normal incidence, hold well below the gap and above the vibrations, and the polarisability is by Clausius and Mossotti's relation. A single permittivity is a mean over directions, and the single index and the reflectance follow from the mean electronic permittivity. The principal indices are listed lowest first, and the birefringence is their spread.", "Tensors have x along a and y in the plane of a and b, and a Born tensor is that of the atom at its site's listed position, with a row for each direction of the field. An element's sites are numbered in the structure's order.", "The structure's stability wasn't tested in HSE06.", "The values leave out spin–orbit coupling."], "structure": {"cell": {"a": 15.642, "b": 5.554, "c": 11.473, "beta": 133.17}, "sites": [["Bi", "4c", 0.0059, 0, 0.3481], ["Bi", "4c", 0.164, 0.4983, 0.6794], ["Bi", "4c", 0.1757, 0.5588, 0.0157], ["Ti", "2a", 0, 0.966, 0], ["V", "4c", 0.1341, 0.4544, 0.2794], ["O", "2b", 0, 0.2461, 0.5], ["O", "2b", 0, 0.7611, 0.5], ["O", "4c", 0.0443, 0.6943, 0.1606], ["O", "4c", 0.0575, 0.1956, 0.1632], ["O", "4c", 0.1468, 0.4368, 0.4359], ["O", "4c", 0.1468, 0.7355, 0.8224], ["O", "4c", 0.1473, 0.915, 0.0664], ["O", "4c", 0.1499, 0.2307, 0.8182], ["O", "4c", 0.263, 0.4749, 0.3267]], "relaxed_in": "r²SCAN", "starting_structure": "a guess, made by putting other elements into another crystal's structure, and relaxing or resizing it with learned potentials"}, "values": {"electronic_permittivity": 5.11, "refractive_index": 2.26, "principal_refractive_indices": [2.237, 2.241, 2.303], "birefringence": 0.066, "reflectance_below_the_gap": 0.149, "electronic_polarisability_Å3_per_formula_unit": 50.2, "electronic_permittivity_tensor": [[5.03, 0, 0.04], [0, 5.0, 0], [0.04, 0, 5.3]], "born_charges_e": [{"site": "Bi1", "mean": 4.31, "tensor": [[3.68, 0.09, 0.32], [0.1, 4.47, 0], [-0.31, -0.09, 4.77]]}, {"site": "Bi2", "mean": 4.88, "tensor": [[4.11, -0.25, 0.35], [-0.27, 4.6, -0.26], [0.06, -0.04, 5.94]]}, {"site": "Bi3", "mean": 4.34, "tensor": [[4.21, -0.66, -0.54], [-0.12, 4.18, 0.11], [0.22, 0.05, 4.63]]}, {"site": "Ti", "mean": 6.64, "tensor": [[7.04, 0, 0.56], [0, 6.85, 0], [0.51, 0, 6.03]]}, {"site": "V", "mean": 4.44, "tensor": [[4.96, -0.21, -0.17], [0.13, 4.24, -0.16], [0.1, -0.12, 4.12]]}, {"site": "O1", "mean": -2.84, "tensor": [[-2.18, 0, -0.4], [0, -2.92, 0], [0.2, 0, -3.43]]}, {"site": "O2", "mean": -2.96, "tensor": [[-2.25, 0, -0.13], [0, -3.15, 0], [0.23, 0, -3.49]]}, {"site": "O3", "mean": -2.54, "tensor": [[-1.74, 0.43, -0.54], [0.46, -3.27, 1.75], [-0.58, 1.46, -2.6]]}, {"site": "O4", "mean": -2.71, "tensor": [[-1.32, -0.06, 0.24], [0, -3.98, -2.3], [0.19, -1.92, -2.81]]}, {"site": "O5", "mean": -2.16, "tensor": [[-2.39, -0.21, 1.85], [-0.26, -1.1, 0.05], [1.86, -0.03, -3.0]]}, {"site": "O6", "mean": -2.79, "tensor": [[-2.36, 0.05, 0.72], [0.48, -2.81, 0.2], [0.58, 0.52, -3.19]]}, {"site": "O7", "mean": -3.07, "tensor": [[-4.0, 1.02, -1.19], [0.74, -2.52, -0.48], [-1.24, -0.48, -2.7]]}, {"site": "O8", "mean": -2.71, "tensor": [[-2.41, -0.16, -0.42], [-0.52, -2.74, -0.2], [-0.72, 0.12, -2.98]]}, {"site": "O9", "mean": -2.41, "tensor": [[-4.05, -0.01, -0.62], [-0.2, -1.45, 0.07], [-0.62, 0.03, -1.74]]}]}, "ground_state": {"method": "r²SCAN", "program": "dft", "energy_above_hull_meV_per_atom": 0, "magnetic_order": "none"}, "notes_on_the_results": {"notes": ["The remaining notes are on the crystal's structure and ground state.", "Without spin–orbit coupling, a wide gap in r²SCAN of an oxide of Bi is typically within about 10% of the measured edge of absorption."]}, "run_times": {"this_property": ["HSE06 single point (25 atoms, 24 k-points): 50 s on 16 vCPUs (Intel Xeon).", "HSE06 DFPT permittivity and Born charges with their ground state (25 atoms, 24 k-points, further k-points of its own for the field's response): 5.2 min on 32 vCPUs (Intel Xeon).", "Together these used 3.0 vCPU-hours."]}}